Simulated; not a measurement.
{"formula": "Sr4Te3S", "space_group": "P2/c", "property": "effective masses", "method": {"name": "r²SCAN+rVV10 without spin–orbit coupling or phonons, as the bare bands' conductivity masses, averaged over each edge's carriers at 300 K", "program": "The DFT code and BoltzTraP2 26.3.1", "known_error": "In our tests against HSE06 with spin–orbit coupling, r²SCAN's mean masses were 8% off for the electrons of 12 semiconductors and 13% off for the holes of nine, which were mostly too light."}, "notes": ["A carrier's mass is the harmonic mean over directions.", "The distance to the next band is the least at one k-point, among the states within 0.1 eV of the edge.", "Spin–orbit coupling on its heavy atoms can change the masses markedly.", "The remaining notes are on the crystal's structure and ground state.", "The gap in r²SCAN+rVV10 is typically 20 to 30% too narrow, by our tests.", "With spin–orbit coupling a gap in r²SCAN+rVV10 is usually too narrow, so it needn't be nearer the real one than the gap without."], "structure": {"cell": {"a": 7.985, "b": 9.22, "c": 7.958, "beta": 109.52}, "sites": [["Sr", "4g", 0.2563, 0.1359, 0.0113], ["Sr", "4g", 0.2687, 0.3846, 0.4962], ["Te", "2e", 0, 0.1262, 0.25], ["Te", "2e", 0, 0.6234, 0.25], ["Te", "2f", 0.5, 0.8734, 0.25], ["S", "2f", 0.5, 0.3792, 0.25]], "relaxed_in": "r²SCAN+rVV10", "starting_structure": "a calculated one from the Alexandria database"}, "values": {"electron_mass_mₑ": 0.38, "electron_masses_by_direction_mₑ": {"at 3° from [101]": 0.36, "along b": 0.38, "at 3° from [10−1]": 0.4}, "electron_density_of_states_mass_mₑ": 0.86, "effective_density_of_conduction_states_at_300_K_per_cm3": 2e+19, "conduction_bottom_at": "Γ", "distance_to_the_next_conduction_band_eV": 0.0, "hole_mass_mₑ": 0.69, "hole_masses_by_direction_mₑ": {"at 8° from c": 0.49, "along b": 0.85, "at 8° from the normal to the bc plane": 0.89}, "hole_density_of_states_mass_mₑ": 0.71, "effective_density_of_valence_states_at_300_K_per_cm3": 1.5e+19, "valence_top_at": "Γ", "distance_to_the_next_valence_band_eV": 0.01}, "ground_state": {"method": "r²SCAN+rVV10", "program": "dft", "energy_above_hull_meV_per_atom": 38, "magnetic_order": "none"}, "run_times": {"this_property": ["r²SCAN+rVV10 single point with band energies, 6 runs (16 atoms, 16 k-points): from 14 s (bands at 40 k-points) to 45 s (bands at 320 k-points) on 16 vCPUs (AMD EPYC), summing to 3.4 min.", "BoltzTraP2, band interpolation and Boltzmann transport (16 atoms, 6 bands, 768 irreducible k-points): 18 s on 4 vCPUs (Intel Xeon).", "Together these used 56 vCPU-minutes."]}}